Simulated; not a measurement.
{"formula": "NaCu3Te2", "space_group": "R-3m", "property": "Seebeck coefficient against doping and temperature", "of": {"carriers": "electrons"}, "method": {"name": "Boltzmann equation at a constant relaxation time, on HSE06's bands with spin–orbit coupling, as our own script fitted them to its levels and r²SCAN's", "program": "The DFT code and BoltzTraP2 26.3.1", "known_error": "In our tests on 16 doped crystals with gaps under 1 eV in r²SCAN, it missed 66 measured coefficients by 20 μV/K in the median, and nine in ten by under 70."}, "notes": ["BoltzTraP2 interpolated the bands from 135 k-points that symmetry leaves distinct, and misses further points near the edges by about 1 meV.", "Each mass is that of one parabolic band with as many electrons and the same conductivity or Seebeck coefficient. Those are of the electrons alone, and count the undoped crystal's own among them.", "The values without an axis are for grains of all orientations side by side.", "While one sign of carrier conducts, the coefficient depends on how the relaxation time changes with energy, and not on its length. The second set of values has scattering in proportion to the density of states, which in doped crystals missed measurements by more, nearly always falling short, and sometimes had the wrong sign.", "Doping only moves the Fermi level in the static crystal's bands, which is crude at 10²¹ per cm³. Phonon drag and polarons are left out, and whether the crystal can be so doped or so heated isn't calculated.", "The remaining notes are on the crystal's structure and ground state.", "r²SCAN puts Cu's and Ag's filled d levels too high, so such a compound's gap is typically 0.6 to 1.1 eV too narrow, and can close.", "With spin–orbit coupling a gap in r²SCAN is usually too narrow, so it needn't be nearer the real one than the gap without."], "caution": "Some of these results are doubtful; see the notes after them.", "structure": {"cell": {"a": 4.246, "c": 23.777}, "sites": [["Na", "3a", 0, 0, 0], ["Cu", "3b", 0, 0, 0.5], ["Cu", "6c", 0, 0, 0.1338], ["Te", "6c", 0, 0, 0.2458]], "relaxed_in": "r²SCAN", "starting_structure": "a calculated one from the Materials Project"}, "values": {"net_doping_per_cm3": [1e+18, 1e+19, 1e+20, 1e+21], "seebeck_coefficient_microvolt_per_K": {"300 K": [-231, -82, -83, null], "600 K": [-345, -182, -142, null], "900 K": [-461, -299, -198, null]}, "seebeck_coefficient_with_scattering_by_density_of_states_microvolt_per_K": {"300 K": [-178, -43, 75, null], "600 K": [-265, -93, 32, null], "900 K": [-336, -154, -10, null]}, "seebeck_coefficient_by_axis_microvolt_per_K": {"a": {"300 K": [-228, -79, -84, null], "600 K": [-339, -176, -142, null], "900 K": [-447, -294, -197, null]}, "c": {"300 K": [-236, -87, -83, null], "600 K": [-353, -190, -143, null], "900 K": [-480, -306, -199, null]}}, "conductivity_over_relaxation_time_1e18_per_ohm_m_s": {"300 K": [0.21, 1.9, 11, null], "600 K": [0.18, 1.6, 9.9, null], "900 K": [0.14, 1.2, 9.0, null]}, "conductivity_over_relaxation_time_by_axis_1e18_per_ohm_m_s": {"a": {"300 K": [0.2, 1.7, 8.9, null], "600 K": [0.16, 1.4, 8.3, null], "900 K": [0.12, 1.1, 7.7, null]}, "c": {"300 K": [0.24, 2.2, 14, null], "600 K": [0.21, 2.0, 13, null], "900 K": [0.17, 1.5, 12, null]}}, "undoped_seebeck_coefficient_microvolt_per_K": {"600 K": -367, "900 K": -296}, "undoped_seebeck_coefficient_with_scattering_by_density_of_states_microvolt_per_K": {"600 K": -657, "900 K": -445}, "undoped_seebeck_coefficient_by_axis_microvolt_per_K": {"a": {"600 K": -193, "900 K": -152}, "c": {"600 K": -762, "900 K": -601}}, "undoped_conductivity_over_relaxation_time_1e18_per_ohm_m_s": {"600 K": 0.0012, "900 K": 0.03}, "undoped_conductivity_over_relaxation_time_by_axis_1e18_per_ohm_m_s": {"a": {"600 K": 0.0013, "900 K": 0.031}, "c": {"600 K": 0.0011, "900 K": 0.029}}, "undoped_carriers_of_each_sign_per_cm3": {"600 K": 5100000000000000.0, "900 K": 1.7e+17}, "fermi_level_above_the_conduction_band_bottom_eV": {"300 K": [0.01, 0.12, 0.32, null], "600 K": [-0.06, 0.08, 0.28, null], "900 K": [-0.18, 0.01, 0.23, null]}, "conductivity_mass_in_electron_masses": {"300 K": [0.13, 0.15, 0.27, null], "600 K": [0.16, 0.18, 0.29, null], "900 K": [0.21, 0.23, 0.31, null]}, "seebeck_mass_in_electron_masses": {"300 K": [0.12, 0.13, 0.63, null], "600 K": [0.16, 0.19, 0.61, null], "900 K": [0.29, 0.34, 0.68, null]}, "highest_power_factor_over_relaxation_time_1e10_W_per_m_K2_s": {"300 K": 11, "600 K": 33, "900 K": 63}, "doping_at_that_power_factor_per_cm3": {"300 K": 3e+20, "600 K": 5e+20, "900 K": 7e+20}, "seebeck_coefficient_at_that_power_factor_microvolt_per_K": {"300 K": -71, "600 K": -99, "900 K": -114}, "with_a_coefficient_of_at_least_100_microvolt_per_K": {"highest_power_factor_over_relaxation_time_1e10_W_per_m_K2_s": {"300 K": 1.4, "600 K": 33}, "doping_at_that_power_factor_per_cm3": {"300 K": 4e+18, "600 K": 4e+20}, "seebeck_coefficient_at_that_power_factor_microvolt_per_K": {"300 K": -132, "600 K": -100}}, "gap_of_these_bands_eV": 0.79}, "ground_state": {"method": "r²SCAN", "program": "dft", "energy_above_hull_meV_per_atom": 59, "magnetic_order": "none"}, "notes_on_the_results": {"notes": ["The bands are r²SCAN's, corrected by a fit to HSE06's own levels at 46 k-points. Near the edges the fit misses a point that is left out of it by about 4 meV, on average.", "The bands have a gap of 0.79 eV, against a gap of 0.40 eV in r²SCAN with spin–orbit coupling. HSE06 was made self-consistent on a thin k-mesh, which can widen a narrow gap by about 0.05 eV.", "Within 0.3 eV of their bottom, the conduction bands have minima at Γ (one valley).", "The undoped crystal's own electrons and holes change the coefficient by 10 μV/K or more up to 10¹⁸ per cm³ at 900 K, and the second set's often at heavier doping and lower temperature too. Those values hang on the gap, and on giving electrons and holes the same relaxation time.", "The undoped values hang on the gap, and the coefficient above all on the assumption that electrons and holes have the same relaxation time. At 600 K they hold only for a perfect crystal, since a real one's defects can outnumber so few carriers. At 300 K the gap is too wide for the sums to give them.", "A null Seebeck coefficient at one doping is where the Fermi level would lie over 0.5 eV beyond the gap, which wasn't calculated.", "The highest power factor is sought among the dopings of 10¹⁷ to 10²¹ per cm³ that give the coefficient the carriers' own sign, and leave the Fermi level within 0.5 eV of the gap. At 300 and 600 K its coefficient is under 100 μV/K in size, so the carriers' own conduction of heat would leave a poor thermoelectric.", "The remaining notes are on the crystal's structure and ground state.", "The crystal's relaxation began in space group R3m with 6 atoms in the primitive cell, and ended within 0.03 Å of the higher symmetry of space group R-3m.", "Another structure of this formula, one from Alexandria in space group C2/m, lies 24 meV per atom below the crystal."]}, "run_times": {"this_property": ["r²SCAN+SOC single point with band energies, 3 runs (6 atoms, 196 k-points): from 13 s (bands at 26 k-points) to 32 s (bands at 48 k-points) on 16 vCPUs (Intel Xeon), summing to 62 s.", "r²SCAN+SOC single point with band energies, 4 runs (6 atoms, 196 k-points): from 17 s (bands at 8 k-points) to 45 s (bands at 5 k-points) on 4 vCPUs (Intel Xeon), summing to 1.9 min.", "Gaussian-process model of a hybrid's correction to the bands, 3 runs: 1 s each on 4 vCPUs (Intel Xeon), summing to 3 s.", "HSE06+SOC single point with band energies, 2 runs (6 atoms, 32 k-points, light settings): 2.5 min (bands at 17 k-points) and 3.1 min (bands at 21 k-points) on 16 vCPUs (Intel Xeon).", "BoltzTraP2, band interpolation and Boltzmann transport (6 atoms, 6 bands, 135 irreducible k-points): 11 s on 4 vCPUs (Intel Xeon).", "BoltzTraP2, band interpolation and search for valleys (6 atoms, 6 bands, 135 irreducible k-points): 9 s on 4 vCPUs (Intel Xeon).", "Together these used 1.9 vCPU-hours."]}}